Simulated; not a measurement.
{"formula": "Mg3Pd", "space_group": "Pmmn", "property": "Bader charges", "method": {"name": "r²SCAN, with Bader's analysis of the density", "program": "our DFT code", "known_error": "In our tests on over 100 crystals, our DFT code's and VASP's mean charges of an element differed by 0.01 e in the median, and by about 0.3 e at most, in perchlorates, where our DFT code's match a calculation with all the electrons."}, "notes": ["A Bader charge is not an oxidation state: in a salt it's usually smaller, and in an alloy it also counts how the atoms share the space.", "Our own script averages the atoms' charges, and gives any maximum of the density on a bond between two like atoms of a non-metal or metalloid to those atoms.", "Electrons between the atoms, as in an electride, count as an atom's unless the density has a maximum there."], "caution": "The crystal's structure or ground state is in some doubt; see the notes after the results.", "values": {"mean_charges_e": {"Mg": 1.4, "Pd": -4.21}, "mean_basin_volumes_Å3": {"Mg": 7.5, "Pd": 50.3}}, "structure": {"origin_choice": 2, "cell": {"a": 4.745, "b": 5.851, "c": 5.239}, "sites": [["Mg", "2a", 0.25, 0.25, 0.1299], ["Mg", "4e", 0.25, 0.5013, 0.6638], ["Pd", "2b", 0.25, 0.75, 0.1761]], "relaxed_in": "r²SCAN", "starting_structure": "a calculated one from the Open Quantum Materials Database"}, "ground_state": {"method": "r²SCAN", "program": "our DFT code", "energy_above_hull_meV_per_atom": 46, "magnetic_order": "none"}, "notes_on_the_results": {"notes": ["The remaining notes are on the crystal's structure and ground state.", "Another structure of this formula, a measured one (COD 8102899) in space group P6_3cm, lies 43 meV per atom below the crystal."]}, "run_times": {"this_property": ["Our DFT code, r²SCAN single point with Bader charges (8 atoms, 588 k-points): 33 s on 4 vCPUs (Intel Xeon)."]}}